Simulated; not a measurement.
{"property": "core-level binding energies and their shifts (XPS)", "surface": "α-cristobalite SiO₂(101) with 4.9 single silanols per nm²", "species": "What this step leaves on the surface.", "step": "Co-reactant's ligand exchange, on α-cristobalite SiO₂(101) with 4.9 single silanols per nm²: first Hf(OEt)₄ monomer binds at O–H and loses OEt as EtOH; and in this step H₂O replaces the grafted group's OEt with OH, releasing EtOH", "equation": "O–Hf(OEt)₃* + H₂O → O–Hf(OH)(OEt)₂* + EtOH", "notation": "A star marks what is bound to the surface. The atoms before a grafted atom count the surface's hydrogens that its ligands have taken, and it may be bonded to more. OEt is ethoxo.", "molecules": ["Hf(OEt)₄, tetraethoxohafnium", "H₂O, water", "EtOH, ethanol"], "structure_from": "r²SCAN+rVV10 in our DFT code relaxed it, after a search with a learned potential. In that functional the step's energy is +0.10 eV, where a negative one is downhill. That doesn't show that the step occurs, and the product may have lower forms.", "series": ["Core levels after a step on α-cristobalite SiO₂(101) with 4.9 single silanols per nm²: first M(OEt)₄ binds at O–H and loses OEt as EtOH; and in this step H₂O replaces the grafted group's OEt with OH, releasing EtOH, changing the central atom M", "Core levels after a step on α-cristobalite SiO₂(101) with 4.9 single silanols per nm²: first HfL₄ binds at O–H and loses L as HL; and in this step H₂O replaces the grafted group's L with OH, releasing HL, changing the ligand L"], "slab": "The slab was cut from the bulk crystal, with two sheets of tetrahedra. Its lowest layers are held at the bulk's places, and their cut bonds are capped with H. Its top was annealed with the learned potential PET-MAD-S 1.6, and r²SCAN+rVV10 then chose among several forms. Here its cell has 67 O, 32 Si, 26 H, Hf and 4 C in all, on 1.63 nm², which makes 0.61 of the added species per nm².", "definition": "A binding energy is the energy that takes one electron out of that atom's core shell, with the other electrons relaxed and the nuclei held, as in the main line of an X-ray photoelectron spectrum (XPS). It counts from the clean face's vacuum level, with the substrate's own lines held where they are on the clean face, as spectra are aligned in practice. A measured spectrum counts from the sample's Fermi level, and so lies several eV lower, so it's the distances between the lines here, the substrate's included, that compare with one. A shift is this line less the other, so that a positive one is a higher binding energy. Its initial-state part is the change in the depth of the shell's Kohn–Sham level without a hole, and its final-state part is the rest, which is negative where the hole is better screened. Satellites, multiplets and vibrations are left out.", "method": "Plane-wave PAW DFT in VASP 6.6.1, in r²SCAN, HSE06 and PBEsol, all on that one structure, with a cutoff of 450 eV, real-space projectors, Gaussian smearing of 0.05 eV, the Γ point, and the Coulomb kernel cut off across the vacuum. The PAW files are O, Si_GW, H, Hf_sv_GW and C. Each energy is the difference of two self-consistent total energies, with and without the hole (ΔSCF). The hole is spherical and has no spin, and the rest of the core is frozen. The runs have no spin. The electron leaves the slab. Our own classical correction turns the thin slab, with a hole in every cell, into a thick solid with one hole. It treats the hole as a charge in a layered dielectric (after Komsa and Pasquarello, Phys. Rev. Lett. 110, 095505, 2013), whose permittivity is the slab's own answer to a field in r²SCAN. With a hole the bands' fillings are held, with few or no empty bands, so VASP's warnings of too few bands and of their order are expected. The energy is minimised until a step gains under 3 meV, or for at most 16 steps (twice, if those still gain over 30), in PBEsol from the ground state's orbitals, and then in each other functional from the last one's. That aims at the state which grows out of the ground state, though where the hole pulls an empty level down, electrons can drift into it. Charges are Bader's, from critic2, and count the hole's own. They're only a rough guide to a shift, since a hole makes its atom's basin swell, and the border between two atoms of one element moves easily. So a species' gain of Bader electrons overstates what the hole draws from the slab, most of all where its atom is bonded to the surface. A bond here is a distance within about 0.4 Å of the sum of two covalent radii.", "scale": "The calculation gives only differences, so each functional is made to match one measured line of each element, which no shift depends on: Hf 4f7/2 at 14.2 eV from the Fermi level in hafnium (as given by the X-Ray Data Booklet), with HSE06 made to match r²SCAN on HfCl4 gas instead; O 1s at 539.9 eV in H2O gas (as given by Ozaki et al., 2016); C 1s at 290.84 eV in CH4 gas (as given by Wang and Chong, 2025); Si 2p3/2 at 107.1 eV in SiH4 gas (our estimate from the 107.3 eV that Ozaki et al., 2016 give for Si 2p, which we take for the doublet's centre). ", "known_errors": "Our lab check was on OH, water and small molecules on oxides, half of them on TiO₂. r²SCAN missed 14 measured shifts between two lines of one element in one sample by 0.30 eV on average, or 11% of their mean size (HSE06 by 0.31 eV and PBEsol by 0.29 eV), and by 1.1 at most, and had the right sign in 14 of the 14 of 0.2 eV or more. It missed 4 distances between lines of unlike elements by 0.34 eV on average, or 0.16% (HSE06 by 0.26 eV and PBEsol by 0.53 eV), and by 0.5 at most. That met our own marks. It had no case like this one, with such a species on this sort of substrate, so these values' errors may be larger. A transition metal's own line in a compound is less sure: r²SCAN missed 6 measured shifts of Ti, Cr, Fe and Co between gases by 0.45 eV on average, or 18% (HSE06 by 0.30 eV). The scale of Hf is set in a metallic crystal, and carries over to other materials less well. On such scales r²SCAN's binding energies of gases were off from measurements by -0.1 to +0.1 eV for Sn, -1.2 to -0.3 eV for Ti, -1.1 to -0.3 eV for Cr, +0.3 to +0.4 eV for Fe and +0.2 to +0.9 eV for Co (at most 0.3%), and no other element was tested. A distance between such a line and another element's has that error too, and shifts between like compounds should be surer. On the molecules by which we chose the PAW files, r²SCAN's shifts differed on average from those of all-electron PySCF, whose whole core relaxes, by 0.04 eV for Hf (2%; 3 molecules; 0.25 eV in the final-state part alone), 0.03 eV for O (2%; 8 molecules; 0.05 eV in the final-state part alone), 0.05 eV for C (1%; 10 molecules; 0.03 eV in the final-state part alone) and 0.18 eV for Si (7%; 6 molecules; 0.11 eV in the final-state part alone). In tests on a few insulators and semiconductors, a line moved by 0.03 eV on average and 0.16 at most with the holes twice as far apart, at the same coverage (21 holes, in PBEsol); by 0.03 eV on average and 0.10 at most with a thicker slab (9 holes, in PBEsol); by 0.01 eV on average and 0.08 at most with a finer k-mesh (15 holes, in PBEsol); by 0.03 eV on average and 0.13 at most with a cutoff of 600 eV and exact projectors (9 holes, in r²SCAN). Between our thin slabs of one compound, the distance of the substrate's own lines from each other varies by up to about 0.4 eV (0.7 in SrTiO₃). No shift of a surface species from a free molecule was checked against measurements, and such a one also has the error of the face's vacuum level. The lines are for this coverage, and include the field of the species in the other cells. In three PBEsol tests outside metals, a quarter of the coverage moved a line by 0.14 to 0.37 eV, or 14 to 27% of the species' change to the vacuum level. A line also depends on its structure: bonds 0.02 Å shorter moved one molecule's Hf 4f by 0.22 eV.", "substrate": {"about": "Its own lines are of a hole on one atom near the clean slab's middle, which is only 4 Å under its outermost atoms, moved by their initial-state shifts to the mean of that element's atoms there.", "binding_energy_eV": {"Si 2p3/2": {"r²SCAN": 108.64, "HSE06": 108.69, "PBEsol": 108.4}, "O 1s": {"r²SCAN": 537.97, "HSE06": 537.95, "PBEsol": 537.94}}, "electronic_permittivity_in_the_slab's_middle_in_r²SCAN": 2.2, "change_of_the_vacuum_level_from_the_clean_face's_in_r²SCAN_eV": -0.46}, "lines": [{"line": "Hf 4f7/2", "atom": "Hf1", "which_is": "Hf in C4H11HfO3, bonded to 3 O, and to 2 O of the surface", "atoms_like_it_with_itself": 1, "bond_lengths_ang": {"O": [1.9, 1.98, 2.03], "surface O": [1.94, 2.38]}, "height_over_the_clean_face's_outermost_heavy_atom_ang": 1.2, "binding_energy_eV": {"r²SCAN": 22.26, "HSE06": 22.29, "PBEsol": 21.91}, "shifts": [{"from": "free Hf(OEt)4's Hf bonded to 4 O", "eV": {"r²SCAN": 0.91, "HSE06": 0.92, "PBEsol": 0.87}, "initial-state_part_in_r²SCAN_eV": 1.42, "final-state_part_in_r²SCAN_eV": -0.51}], "in_r²SCAN": {"bader_charge_without_and_with_the_hole_e": [2.6, 2.75], "species'_gain_of_bader_electrons_with_the_hole": 0.28, "correction_for_the_hole's_images_already_included_eV": 2.19}}, {"line": "O 1s", "atom": "O2", "which_is": "O in C4H11HfO3, bonded to C and Hf", "atoms_like_it_with_itself": 2, "bond_lengths_ang": {"C": [1.41], "Hf": [1.9]}, "height_over_the_clean_face's_outermost_heavy_atom_ang": 2.5, "binding_energy_eV": {"r²SCAN": 537.02, "HSE06": 536.99, "PBEsol": 537.13}, "shifts": [{"from": "the substrate's own line", "eV": {"r²SCAN": -0.96, "HSE06": -0.96, "PBEsol": -0.81}, "initial-state_part_in_r²SCAN_eV": -0.48, "final-state_part_in_r²SCAN_eV": -0.48}, {"from": "free Hf(OEt)4's O bonded to C and Hf (the mean of 4 such atoms, at 536.63 eV in r²SCAN, which lie from 536.56 to 536.74)", "eV": {"r²SCAN": 0.39, "HSE06": 0.38, "PBEsol": 0.39}, "initial-state_part_in_r²SCAN_eV": 0.93, "final-state_part_in_r²SCAN_eV": -0.54}], "in_r²SCAN": {"bader_charge_without_and_with_the_hole_e": [-1.22, -0.69], "species'_gain_of_bader_electrons_with_the_hole": 0.14, "correction_for_the_hole's_images_already_included_eV": 2.27}}, {"line": "C 1s", "atom": "C3", "which_is": "C in C4H11HfO3, bonded to 2 H, O and C", "atoms_like_it_with_itself": 2, "bond_lengths_ang": {"H": [1.1, 1.1], "O": [1.42], "C": [1.51]}, "height_over_the_clean_face's_outermost_heavy_atom_ang": 1.3, "binding_energy_eV": {"r²SCAN": 291.77, "HSE06": 291.81, "PBEsol": 291.73}, "shifts": [{"from": "free Hf(OEt)4's C bonded to 2 H, O and C", "eV": {"r²SCAN": -0.09, "HSE06": -0.09, "PBEsol": -0.12}, "initial-state_part_in_r²SCAN_eV": 0.6, "final-state_part_in_r²SCAN_eV": -0.69}], "in_r²SCAN": {"bader_charge_without_and_with_the_hole_e": [0.54, -0.57], "species'_gain_of_bader_electrons_with_the_hole": 0.09, "correction_for_the_hole's_images_already_included_eV": 2.2}}, {"line": "O 1s", "atom": "O4", "which_is": "O in C4H11HfO3, bonded to H and Hf", "atoms_like_it_with_itself": 1, "bond_lengths_ang": {"H": [0.96], "Hf": [2.03]}, "hydrogen_bonds": ["accepted from O, 1.84 Å from the H"], "height_over_the_clean_face's_outermost_heavy_atom_ang": 1.4, "binding_energy_eV": {"r²SCAN": 537.62, "HSE06": 537.62, "PBEsol": 537.65}, "shifts": [{"from": "the substrate's own line", "eV": {"r²SCAN": -0.35, "HSE06": -0.34, "PBEsol": -0.29}, "initial-state_part_in_r²SCAN_eV": -0.34, "final-state_part_in_r²SCAN_eV": -0.01}, {"from": "free H2O's O bonded to 2 H", "eV": {"r²SCAN": -2.28, "HSE06": -2.28, "PBEsol": -2.25}, "initial-state_part_in_r²SCAN_eV": 0.25, "final-state_part_in_r²SCAN_eV": -2.53}], "in_r²SCAN": {"bader_charge_without_and_with_the_hole_e": [-1.28, -0.81], "species'_gain_of_bader_electrons_with_the_hole": 0.15, "correction_for_the_hole's_images_already_included_eV": 2.2}}, {"line": "C 1s", "atom": "C5", "which_is": "C in C4H11HfO3, bonded to 3 H and C", "atoms_like_it_with_itself": 2, "bond_lengths_ang": {"H": [1.09, 1.09, 1.09], "C": [1.52]}, "height_over_the_clean_face's_outermost_heavy_atom_ang": 2.0, "binding_energy_eV": {"r²SCAN": 290.25, "HSE06": 290.26, "PBEsol": 290.24}, "shifts": [{"from": "free Hf(OEt)4's C bonded to 3 H and C", "eV": {"r²SCAN": -0.13, "HSE06": -0.13, "PBEsol": -0.15}, "initial-state_part_in_r²SCAN_eV": 0.44, "final-state_part_in_r²SCAN_eV": -0.57}], "in_r²SCAN": {"bader_charge_without_and_with_the_hole_e": [0.04, -1.11], "species'_gain_of_bader_electrons_with_the_hole": 0.05, "correction_for_the_hole's_images_already_included_eV": 2.27}}, {"line": "O 1s", "atom": "O6", "which_is": "surface O bonded to H and Si, and to Hf of the species", "atoms_like_it_with_itself": 1, "bond_lengths_ang": {"H": [0.97], "Si": [1.66], "species Hf": [2.38]}, "height_over_the_clean_face's_outermost_heavy_atom_ang": 0.0, "binding_energy_eV": {"r²SCAN": 539.47, "HSE06": 539.47, "PBEsol": 539.36}, "shifts": [{"from": "the substrate's own line", "eV": {"r²SCAN": 1.49, "HSE06": 1.52, "PBEsol": 1.42}, "initial-state_part_in_r²SCAN_eV": 1.21, "final-state_part_in_r²SCAN_eV": 0.28}], "in_r²SCAN": {"bader_charge_without_and_with_the_hole_e": [-1.45, -0.86], "correction_for_the_hole's_images_already_included_eV": 2.08}}, {"line": "O 1s", "atom": "O7", "which_is": "surface O bonded to Si, and to Hf of the species", "atoms_like_it_with_itself": 1, "bond_lengths_ang": {"Si": [1.6], "species Hf": [1.94]}, "height_over_the_clean_face's_outermost_heavy_atom_ang": -0.4, "binding_energy_eV": {"r²SCAN": 536.96, "HSE06": 536.94, "PBEsol": 536.98}, "shifts": [{"from": "the substrate's own line", "eV": {"r²SCAN": -1.02, "HSE06": -1.01, "PBEsol": -0.96}, "initial-state_part_in_r²SCAN_eV": -0.46, "final-state_part_in_r²SCAN_eV": -0.56}], "in_r²SCAN": {"bader_charge_without_and_with_the_hole_e": [-1.46, -0.83], "correction_for_the_hole's_images_already_included_eV": 2.07}}], "agreement_of_the_functionals": {"shifts_whose_sign_they_agree_on": 8, "shifts_whose_sign_they_disagree_on": 0, "other_shifts_within_0.1_eV_of_zero_in_one_or_more": 1, "their_mean_span": "0.06 eV, or 7% of the shifts' mean size"}, "clean_face's_top_atoms'_binding_energies_in_r²SCAN_eV": ["O bonded to H and Si, 0.3 Å deep: 538.52", "O bonded to 2 Si, 1.3 Å deep: 538.13", "O bonded to 2 Si, 1.9 Å deep: 538.04", "O bonded to 2 Si, 2.9 Å deep: 537.98"], "structure": {"about": "In Å, with z along the outward normal. The atoms with lines are numbered, and the rest of the species and the slab's nearest atoms follow.", "cell_ang": [[12.857, 0.0, 0.0], [-2.052, 12.692, 0.0], [0.0, 0.0, 22.0]], "atoms": ["Hf1 0.00 0.00 0.00", "O2 -1.28 -0.29 1.37", "C3 1.35 2.92 0.17", "O4 1.11 -1.68 0.27", "C5 -3.62 -0.55 0.82", "O6 2.08 0.19 -1.14", "O7 -1.12 -0.20 -1.57", "C 1.01 4.07 1.09", "O 0.32 1.94 0.16", "H 1.81 4.82 1.07", "H 0.08 4.55 0.78", "H 0.89 3.72 2.12", "H 1.49 3.29 -0.85", "H 2.30 2.45 0.48", "C -2.57 -0.41 1.92", "H -3.61 0.33 0.17", "H -3.42 -1.43 0.21", "H -4.61 -0.65 1.26", "H -2.78 0.47 2.53", "H -2.59 -1.28 2.58", "H 0.84 -2.30 0.96", "H 2.60 -0.58 -0.87", "Si -1.40 -0.84 -3.02", "Si 2.41 0.86 -2.62", "H -1.00 2.82 -0.61", "H 1.88 -2.85 -0.92", "O 1.07 1.67 -2.96", "O -0.88 0.23 -4.12", "O -0.56 -2.22 -3.13", "O 2.64 -0.32 -3.69", "O 3.68 1.84 -2.50", "O -2.94 -1.23 -3.29", "O -1.69 3.34 -1.09", "O 2.50 -3.42 -1.42", "O -0.07 4.98 -2.48", "H -3.94 2.99 -1.16", "O 2.44 5.13 -3.22", "Si -0.12 1.66 -4.06", "O -5.44 -1.31 -2.48", "Si -1.35 3.99 -2.53", "O -4.26 0.99 -3.10", "O -4.85 3.02 -1.48"]}, "run_times": ["the ground state of a slab in VASP, in PBEsol and then r²SCAN and then HSE06, with its answer to a field (130 atoms): 1,069 s on 16 vCPUs (AMD EPYC).", "a core hole of a slab in VASP, in PBEsol and then r²SCAN and then HSE06, 7 runs (130 atoms): 802 to 1,281 s each on 16 vCPUs (AMD EPYC, Intel Xeon)."]}